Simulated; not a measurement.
{"formula": "Ag3Mn(IO3)6", "space_group": "P-1", "property": "effective masses", "method": {"name": "r²SCAN without spin–orbit coupling or phonons, as the bare bands' conductivity masses, averaged over each edge's carriers at 300 K", "program": "The DFT code and BoltzTraP2 26.3.1"}, "notes": ["A carrier's mass is the harmonic mean over directions.", "The distance to the next band is the least at one k-point, among the states within 0.1 eV of the edge.", "A density-of-states mass is that of one band with both spins which would hold as many carriers.", "Spin–orbit coupling on its heavy atoms can change the masses markedly.", "The moments are held in their order, which a real crystal may have lost at 300 K. Another order, even of nearly the same energy, can halve or double a heavy mass.", "Values are capped at 50 mₑ. A heavier mass is only rough, and the interpolation's noise can make it far too light.", "Coordinates of k are in the reciprocal axes of the conventional cell.", "The remaining notes are on the crystal's structure and ground state.", "r²SCAN can choose the wrong magnetic order, or give one to a crystal that really has none."], "caution": "Some of these results are doubtful; see the notes after them.", "values": {"electron_mass_mₑ": 3.5, "electron_masses_by_direction_mₑ": {"along [10−1]": 1.3, "at 21° from [1−11]": 17, "at 12° from b": "over 50"}, "electron_density_of_states_mass_mₑ": 4.8, "effective_density_of_conduction_states_at_300_K_per_cm3": 2.7e+20, "conduction_bottom_at": "near k = (0.25, 0.04, −0.22)", "distance_to_the_next_conduction_band_of_its_spin_eV": 1.51, "distance_to_the_conduction_bottom_of_the_other_spin_eV": 1.2, "hole_mass_mₑ": 10, "hole_masses_by_direction_mₑ": {"at 22° from the normal to the ac plane": 7.1, "at 10° from [10−1]": 11, "at 16° from [111]": 17}, "hole_density_of_states_mass_mₑ": 7.5, "effective_density_of_valence_states_at_300_K_per_cm3": 5.2e+20, "valence_top_at": "near k = (0.24, 0.37, 0.57)", "distance_to_the_next_valence_band_of_its_spin_eV": 0.06, "distance_to_the_valence_top_of_the_other_spin_eV": 0.12}, "structure": {"cell": {"a": 6.612, "b": 6.886, "c": 10.017, "alpha": 73.5, "beta": 72.42, "gamma": 81.81}, "sites": [["Ag", "1a", 0, 0, 0], ["Ag", "2i", 0.4274, 0.0394, 0.2037], ["Mn", "1h", 0.5, 0.5, 0.5], ["I", "2i", 0.1312, 0.5467, 0.2972], ["I", "2i", 0.1978, 0.9709, 0.602], ["I", "2i", 0.2774, 0.428, 0.8877], ["O", "2i", 0.0007, 0.6296, 0.0863], ["O", "2i", 0.0372, 0.1628, 0.3679], ["O", "2i", 0.1512, 0.8182, 0.2552], ["O", "2i", 0.2449, 0.4627, 0.4575], ["O", "2i", 0.2541, 0.8563, 0.7764], ["O", "2i", 0.349, 0.1693, 0.9715], ["O", "2i", 0.3504, 0.399, 0.7003], ["O", "2i", 0.3672, 0.472, 0.1665], ["O", "2i", 0.398, 0.8266, 0.4903]], "relaxed_in": "r²SCAN", "starting_structure": "a measured one from the Crystallography Open Database"}, "ground_state": {"method": "r²SCAN", "program": "dft", "energy_above_hull_meV_per_atom": 10, "magnetic_order": "ferromagnetic", "kind_of_order_is_decided_in_this_method": false}, "notes_on_the_results": {"notes": ["Electrons, whose edge lies at a point near k = (0.25, 0.04, −0.22): 1.27 mₑ along [10−1], 17.3 at 21° from [1−11] and 77 at 12° from b, with a harmonic mean of 3.49. Their density-of-states mass, that of one band with both spins which would hold as many carriers as all their valleys do, is 4.83 mₑ. At the edge's own wavevector, the next band of its spin lies 1.87 eV higher. Among the states within 0.1 eV of the edge, that vertical distance falls to about 1.51 eV. The other spin's edge lies about 1.20 eV higher.", "The gap of these bands, 1.15 eV, is well under HSE06's, 2.44, but HSE06 can overstate the gaps of such compounds, so either may be the nearer.", "The remaining notes are on the crystal's structure and ground state.", "The magnetic order is undecided, since the lowest states are too close to rank with confidence.", "Without a U, the gap in r²SCAN of a compound with moments on an open d shell can be several times too narrow."], "on_the_method": {"known_error": "We have no test on magnets or on bands as narrow as its electrons' and holes', whose masses depend strongly on the functional, and whose real carriers often hop as small polarons."}}, "run_times": {"this_property": ["r²SCAN single point with band energies, 6 runs (28 atoms, 120 k-points, spin-polarised): from 42 s (bands at 2 k-points) to 3.0 min (bands at 320 k-points) on 16 vCPUs (AMD EPYC), summing to 13 min.", "BoltzTraP2, band interpolation and Boltzmann transport (28 atoms, 12 bands, 602 irreducible k-points): 7 s on 4 vCPUs (AMD EPYC).", "Together these used 3.3 vCPU-hours."]}}